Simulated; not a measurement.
{"formula": "Zn2GeSiN4", "space_group": "P2_1", "property": "point defect", "of": {"defect": "O on N's site", "site": ["N", "2a", 0.0573, 0.3423, 0.9035]}, "method": {"name": "HSE06 supercell at one k-point, with the atoms held where r²SCAN left them after a search in PBEsol, and corrected for its size", "program": "VASP 6.6.1, with our DFT code for the band gap and the permittivities, and pydefect 0.10.1 for the correction"}, "notes": ["Only the nearest neighbours are listed, so longer bonds may be left out.", "The remaining notes are on the crystal's structure and ground state.", "The gap in r²SCAN is typically 20 to 30% too narrow, by our tests."], "caution": "Some of these results are doubtful; see the notes after them.", "structure": {"cell": {"a": 5.343, "b": 5.098, "c": 6.342, "beta": 90.25}, "sites": [["Zn", "2a", 0.0787, 0, 0.3721], ["Zn", "2a", 0.4106, 0.5009, 0.8788], ["Ge", "2a", 0.4245, 0.503, 0.3704], ["Si", "2a", 0.0742, -0.0011, 0.8786], ["N", "2a", 0.0573, 0.3423, 0.9035], ["N", "2a", 0.091, 0.4007, 0.3482], ["N", "2a", 0.3864, 0.8991, 0.8603], ["N", "2a", 0.4361, 0.8653, 0.3879]], "relaxed_in": "r²SCAN", "starting_structure": "a calculated one from the Materials Project"}, "values": {"host_band_gap_eV": 4.16, "stable_charges": [1, 0], "transition_levels": [{"charges": "+1/0", "above_valence_band_eV": 4.12, "below_conduction_band_eV": 0.04, "kind": "shallow donor"}]}, "ground_state": {"method": "r²SCAN", "program": "our DFT code", "energy_above_hull_meV_per_atom": 6, "magnetic_order": "none"}, "notes_on_the_results": {"notes": ["Charges from +1 to −1 were calculated, in a supercell of 64 atoms whose images lie 9.7 Å apart. There, at one mean-value k-point, away from Γ, VASP relaxed 13 defect structures with PBEsol, and then, with r²SCAN, the best at each charge that the defect held. A relaxation stops, often at its first step in the second functional, once it is predicted to gain under 4 meV more in the first or 8 meV in the second, and that gain is counted. One that runs out of steps may have up to 50 meV left. The size correction (after Kumagai and Oba) uses a static permittivity of 9.3 to 10.1 by axis. Of three sites it is on the one that is lowest at a charge of +1, by 0.03 and 0.10 eV in PBEsol. Its other charges were started only there, and on another site its levels may differ. Of the four sites that N has, only three were calculated.", "VASP then ran HSE06 on two of the defect's structures and on the perfect cell, with the atoms held. Those are the states that were stable in r²SCAN or might become so, and the hybrid hasn't tested any other charge. The valence-band top is the perfect cell's highest level, moved by r²SCAN's step from its k-point to the true top, and the gap of 4.2 eV is HSE06's by our DFT code.", "As the Fermi level rises through the gap, the defect's charge goes from +1 to 0. (+1/0) is shallow: no deeper state of its electron was found, and a hydrogen-like model with a calculated band mass of 0.28 free-electron masses binds it by roughly 0.04 eV. No negative state was found to be stable in the gap.", "Counting from the valence-band top, the study from r²SCAN's energies, in the same gap, has (+1/0) shallow, about 0.04 eV from the conduction-band bottom by a hydrogen-like model.", "At a charge of +1, it has 2 Si at 1.76 Å, where N had 2 Si at 1.75 Å and 2 Zn at 2.06 Å (of which 2 Zn are now 2.29 Å away).", "In HSE06 some of the charge is in a band at a charge of 0, so that state is left out.", "These further numbers aren't settled. A state at a charge of 0 isn't counted, since some of the charge is in a band. If it is counted, then by HSE06's own states, at +1 and 0, (+1/0) lies 0.33 eV inside the conduction band. The energy of so spread an electron depends on the cell. At its one k-point, the perfect crystal's lowest empty level lies 0.86 eV above the conduction-band bottom, and the electron gains up to 0.19 eV by exchange with itself.", "A shallow level's depth isn't the hybrid's own, since the model takes its mass and permittivity from the study in r²SCAN. HSE06 often makes so wide a gap too narrow, by a few tenths of an eV or, in the widest, by over 2 eV, so levels may lie further from one edge or both than is given, and one just inside the true gap may be missed."], "on_the_method": {"known_error": "Twenty donors' levels were 0.13 eV from measured ones on average, but the eight deeper than 0.1 eV were 0.3 off and the worst 1.2."}}, "run_times": {"this_property": ["Our DFT code, r²SCAN single point (16 atoms, 54 k-points): 17 s on 4 vCPUs (Intel Xeon Platinum 8259CL).", "Our DFT code, HSE06 single point with band energies (16 atoms, 36 k-points, bands at 3 k-points): 67 s on 16 vCPUs (Intel Xeon).", "Our DFT code, r²SCAN single point with band energies (16 atoms, 108 k-points, bands at 4 k-points): 25 s on 4 vCPUs (Intel Xeon 6975P-C).", "Our DFT code, r²SCAN DFPT Γ-point phonons, permittivity and Born charges with their ground state (16 atoms, 54 k-points, further k-points of its own for the field's response): 1.7 min on 4 vCPUs (Intel Xeon 6975P-C).", "pydefect, finite-size charge corrections, 16 runs: 1 to 3 s each on 4 vCPUs, summing to 35 s.", "Its runs, timed or not, include those on the perfect crystal, and the semilocal search for the defect's structures."]}}